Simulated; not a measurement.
{"formula": "HfVIrAl", "space_group": "F-43m", "property": "magnetic ground state among collinear orders", "method": {"name": "r²SCAN", "program": "dft", "known_error": "On insulators without a U in our tests, it told rightly whether a magnet has a net moment or is an antiferromagnet in 124 of 135, missed measured ordered moments by 0.4 μB on average, and gave an order to 9 of 22 that really have none. Its competing phases and elements may have used any of our builds. Put on one zero, their energies agreed within 0.13 meV per atom in nine of ten, but about one magnetic run in fifty ended in another state."}, "notes": ["The moments are spins alone, and a site's is that within a sphere whose radius is about 0.4 of its atom's shortest bond.", "The values with spin–orbit coupling rest on a further run, with no atom moved and the spins started along c. All the others leave it out.", "In an intermetallic compound, boride, carbide or silicide of a transition metal, the gap in r²SCAN can be too wide as well as too narrow."], "caution": "Some of these results are doubtful; see the notes after them.", "structure": {"cell": {"a": 6.33}, "sites": [["Hf", "4a", 0, 0, 0], ["V", "4c", 0.25, 0.25, 0.25], ["Ir", "4d", 0.75, 0.75, 0.75], ["Al", "4b", 0.5, 0.5, 0.5]], "relaxed_in": "r²SCAN", "starting_structure": "a calculated one from the Alexandria database"}, "values": {"magnetic_order": "ferromagnetic", "kind_of_order_is_decided_in_this_method": true, "net_moment_μB_per_formula_unit": 3.0, "magnetisation_T": 0.55, "site_moments_μB": {"Hf": 0.1, "V": 2.42, "Ir": 0.04}, "with_spin_orbit": {"sizes_of_spin_moments_μB": {"V": 2.42}, "net_spin_moment_μB_per_formula_unit": 3.0}, "without_it_on_the_same_k_points": {"sizes_of_spin_moments_μB": {"V": 2.42}, "net_spin_moment_μB_per_formula_unit": 3.0}, "list_of_orders": [{"order": "parallel spins", "energy_meV_per_magnetic_atom": 0}, {"order": "spins opposed in 1/4 of the V–V pairs at 4.48 Å and half at 6.33 Å", "energy_meV_per_magnetic_atom": 38}, {"order": "spins opposed in half of the V–V pairs at 4.48 Å and all at 6.33 Å", "energy_meV_per_magnetic_atom": 64}, {"order": "spins opposed in 2/3 of the V–V pairs at 4.48 Å and 1/3 at 6.33 Å", "energy_meV_per_magnetic_atom": 131}]}, "ground_state": {"method": "r²SCAN", "program": "dft", "energy_above_hull_meV_per_atom": 0}, "notes_on_the_results": {"notes": ["By their coarse meshes of k-points, the list's energies can be several meV off.", "This is the lowest state found from six collinear starts. The list's distances and energies, per V, are from rougher runs with fewer k-points, on the structure relaxed from parallel spins. With the two compared states relaxed and with the full k-points, the best other state of short period (spins opposed in half of the pairs at 4.48 Å and all at 6.33 Å) lies 64 meV per V higher. An order that turns over less often, as with two layers up and two down, or unevenly, as with one spin in four, lies closer to parallel spins, at +38 meV per V in the rougher runs, but isn't counted as the best other state. The list leaves out further states, from +158 up."]}}